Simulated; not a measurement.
{"material": "YPt₂ on 4H-SiC(000-1)", "family": "contacts to silicon carbide", "design": {"semiconductor": "4H-SiC", "face": "(000-1)", "contact": "YPt2"}, "name": "YPt₂ on 4H-SiC(000-1)", "semiconductor": "4H-SiC", "semiconductor_face": "(000-1)", "contact": "YPt2", "contact_structure": "relaxed from COD 2310882", "contact_space_group": "Fd-3m", "spin": "none, so any magnetic order is left out", "terminating_element": null, "segregated_element": null, "method": "Periodic cells of alternating semiconductor and contact, each with two interfaces and its own orientation of the contact, which takes the strain. The learned potential PET-MAD chose each cell's endings and arrangement. Our DFT code then relaxed all but the semiconductor's middle in r²SCAN (PAW, 480 eV). A barrier joins r²SCAN's Fermi level to the bulk's HSE06 band edges through the electrostatic potential in that middle, with spin–orbit coupling in the valence edge. It is the named face's, and the interface energy is the mean of that face's and the opposite one's. The interface energy is against the bulk semiconductor and the strained contact, whose strain energy is the learned potential's, at the chemical potentials given, which are in the middle of any range that is left free, and against the pure element for any added atoms. That with no reservoir has each cell at the potentials that favour it least, of those that the two crystals allow. A relaxation has settled once its forces are under 0.12 eV/Å and the next step promises under 0.03 eV, or once they are under 0.35 eV/Å and two steps have gained under 0.03 eV.", "check_against_measurements": {"summary": "This method failed its comparison with measurements on such contacts. Against 8 published barriers of cleanly laid or reacted contacts on bare 6H-SiC, it was 0.39 eV off (root mean square), and 0.18 eV too high on average. Seven more, on oxygen-covered 3C-SiC, were 0.71 eV too low. Over all 15, the difference between two contacts was 0.51 eV off, which is worse than the 0.41 eV of predicting none, and had the right sign in only 12 of 23 pairs that differ by 0.2 eV or more. Most compounds, and interface energies, are unchecked. The calculated gaps are 0.11 to 0.14 eV under the measured ones in Hara's thesis (Kyoto University). So these values are this method's, and aren't known to be a real contact's.", "properties": {}}, "notes": ["with one cell, the barrier is that of the arrangement found, and another search could give a different one", "on this polar face the barrier is rough, as the potential's slope in the semiconductor's middle is followed in a straight line to the face", "every interface is clean and at 0 K; the search lets the outer 3 to 4 Å of each crystal mix, which for a reactive metal can take up most or all of the contact, as that may be only 11 Å thick", "the search is short and can miss the lowest arrangement, and the barriers have no image lowering or band bending", "the k-mesh is shifted to leave out the zone's centre, so states at a band's very edge aren't sampled; a negative barrier means that the Fermi level lies in the band, and its size is rough", "VASP supplied the band edges' small steps from the k-mesh to the true extrema, and the spin–orbit shift", "the search could add or remove outer atoms, so the element that meets the contact needn't be the one that usually ends this face"], "electron_barrier_eV": 1.17, "hole_barrier_eV": 1.97, "hse06_band_gap_eV": 3.14, "interface_energy_J_per_m2": 1.02, "interface_energy_with_no_reservoir_J_per_m2": 2.06, "values_are": "means over the cells", "cells_without_a_result": 0, "barrier_standard_error_eV": 0.27, "barrier_standard_error_is": "from the 0.27 eV by which such a contact's cells usually scatter", "chemical_potentials_against_the_elements_eV": {"Si": -0.36, "C": -0.36, "Y": -1.78, "Pt": -0.89}, "cells": [{"contact_face": "(111)", "contact_strains_percent": [-1.5, -1.5], "area_angstrom2": 24.6, "formula": "C24Pt14Si28Y6", "electron_barrier_eV": 1.17, "hole_barrier_eV": 1.97, "interface_energy_J_per_m2": 1.02, "rough_electron_barrier_at_the_opposite_face_eV": 1.72, "k_mesh": [6, 6, 1], "largest_force_eV_per_angstrom": 0.053, "relaxation_settled": true, "thickest_mixed_layer_angstrom": 0.0, "contact_atoms": 20, "contact_atoms_over_3.6_angstrom_from_the_semiconductors": 12, "structure_from_the_learned_potential": {"lattice_angstrom": [[4.614, 2.664, 0.0], [-4.614, 2.664, 0.0], [0.45, -0.188, 37.376]], "species": ["Y", "Pt", "Y", "Pt", "Si", "Pt", "Si", "Si", "Si", "C", "C", "C", "Si", "Si", "Si", "C", "C", "C", "Si", "Si", "Si", "C", "C", "C", "Si", "Si", "Si", "C", "C", "C", "Si", "Si", "Si", "C", "C", "C", "Si", "Si", "Si", "C", "C", "C", "Si", "Si", "Si", "C", "C", "C", "Si", "Si", "Si", "C", "C", "C", "Si", "Si", "Si", "Pt", "Pt", "Pt", "Y", "Pt", "Y", "Pt", "Pt", "Pt", "Y", "Pt", "Y", "Pt", "Pt", "Pt"], "cartesian_positions_angstrom": [[-0.349, 1.896, -15.547], [2.553, 2.007, -14.852], [1.265, 4.515, -14.166], [-1.172, 3.108, -12.758], [1.341, 1.856, -12.7], [-0.643, 0.451, -12.671], [-1.522, 2.679, -10.433], [-0.008, 0.024, -10.413], [1.541, 2.646, -10.399], [0.016, 3.565, -9.776], [-1.551, 0.9, -9.767], [-3.073, 3.538, -9.754], [0.006, 3.558, -7.877], [-3.073, 3.55, -7.869], [-1.54, 0.894, -7.871], [0.001, 1.781, -7.257], [-1.535, 4.444, -7.256], [1.539, 4.441, -7.245], [0.0, 1.78, -5.355], [1.538, 4.442, -5.351], [-1.537, 4.442, -5.356], [1.538, 0.891, -4.722], [-1.537, 0.89, -4.722], [-0.0, 3.555, -4.721], [1.538, 0.888, -2.832], [-1.538, 0.888, -2.832], [0.0, 3.552, -2.832], [-1.538, 2.664, -2.209], [0.0, 0.0, -2.209], [1.538, 2.664, -2.209], [-1.538, 2.664, -0.315], [0.0, 0.0, -0.315], [1.538, 2.664, -0.315], [1.538, 0.888, 0.315], [-1.538, 0.888, 0.315], [0.0, 3.552, 0.315], [1.538, 0.888, 2.203], [-1.538, 0.888, 2.203], [0.0, 3.552, 2.203], [0.0, 1.776, 2.826], [1.538, 4.44, 2.826], [-1.538, 4.44, 2.826], [0.0, 1.776, 4.715], [1.538, 4.44, 4.72], [-1.537, 4.439, 4.716], [1.538, 0.891, 5.356], [-1.534, 0.886, 5.356], [-0.002, 3.549, 5.356], [-1.533, 0.884, 7.239], [-0.004, 3.545, 7.239], [1.536, 0.891, 7.239], [-1.544, 2.663, 7.868], [1.541, 2.666, 7.872], [0.001, 5.32, 7.871], [-1.88, 2.488, 9.718], [1.563, 3.043, 9.721], [0.323, 5.114, 9.72], [-0.373, 3.323, 11.258], [1.531, 1.321, 11.268], [-1.155, 0.668, 11.265], [-3.072, 1.768, 13.09], [-0.004, 1.778, 13.56], [-1.53, 4.43, 14.171], [0.839, 3.061, 15.82], [-3.89, 3.066, 15.796], [-1.523, 1.83, 15.829], [-1.512, 4.422, 17.473], [-3.09, 1.788, 18.045], [0.035, 1.75, 18.566], [-2.214, 3.037, 20.288], [2.388, 3.038, 20.173], [0.091, 4.38, 20.367]]}, "structure_relaxed_in_r2scan": {"lattice_angstrom": [[4.614, 2.664, 0.0], [-4.614, 2.664, 0.0], [0.475, -0.23, 37.364]], "species": ["Y", "Pt", "Y", "Pt", "Si", "Pt", "Si", "Si", "Si", "C", "C", "C", "Si", "Si", "Si", "C", "C", "C", "Si", "Si", "Si", "C", "C", "C", "Si", "Si", "Si", "C", "C", "C", "Si", "Si", "Si", "C", "C", "C", "Si", "Si", "Si", "C", "C", "C", "Si", "Si", "Si", "C", "C", "C", "Si", "Si", "Si", "C", "C", "C", "Si", "Si", "Si", "Pt", "Pt", "Pt", "Y", "Pt", "Y", "Pt", "Pt", "Pt", "Y", "Pt", "Y", "Pt", "Pt", "Pt"], "cartesian_positions_angstrom": [[-0.358, 1.977, -15.518], [2.544, 2.081, -14.82], [1.246, 4.605, -14.195], [-1.169, 3.135, -12.768], [1.336, 1.928, -12.672], [-0.637, 0.498, -12.652], [-1.525, 2.658, -10.436], [0.005, -0.002, -10.408], [1.541, 2.629, -10.382], [0.013, 3.543, -9.774], [-1.544, 0.88, -9.77], [-3.068, 3.52, -9.748], [0.006, 3.542, -7.878], [-3.072, 3.532, -7.872], [-1.54, 0.878, -7.876], [0.001, 1.765, -7.252], [-1.535, 4.429, -7.25], [1.539, 4.426, -7.237], [0.0, 1.77, -5.357], [1.538, 4.432, -5.35], [-1.536, 4.433, -5.357], [1.538, 0.883, -4.719], [-1.536, 0.881, -4.718], [-0.0, 3.545, -4.718], [1.538, 0.888, -2.832], [-1.538, 0.888, -2.832], [0.0, 3.552, -2.832], [-1.538, 2.664, -2.209], [0.0, 0.0, -2.209], [1.538, 2.664, -2.209], [-1.538, 2.664, -0.315], [0.0, 0.0, -0.315], [1.538, 2.664, -0.315], [1.538, 0.888, 0.315], [-1.538, 0.888, 0.315], [0.0, 3.552, 0.315], [1.538, 0.888, 2.203], [-1.538, 0.888, 2.203], [0.0, 3.552, 2.203], [0.0, 1.776, 2.826], [1.538, 4.44, 2.826], [-1.538, 4.44, 2.826], [0.001, 1.776, 4.718], [1.539, 4.439, 4.723], [-1.537, 4.438, 4.719], [1.538, 0.891, 5.353], [-1.533, 0.886, 5.352], [-0.002, 3.549, 5.353], [-1.532, 0.885, 7.24], [-0.003, 3.547, 7.241], [1.538, 0.89, 7.241], [-1.544, 2.661, 7.865], [1.543, 2.668, 7.865], [0.004, 5.319, 7.866], [-1.886, 2.495, 9.721], [1.573, 3.048, 9.72], [0.322, 5.105, 9.722], [-0.37, 3.322, 11.25], [1.531, 1.325, 11.256], [-1.152, 0.674, 11.263], [-3.07, 1.773, 13.084], [0.009, 1.792, 13.568], [-1.537, 4.433, 14.125], [0.8, 3.06, 15.85], [-3.877, 3.065, 15.79], [-1.534, 1.791, 15.813], [-1.517, 4.424, 17.461], [-3.084, 1.805, 18.053], [0.023, 1.76, 18.59], [-2.21, 3.041, 20.308], [2.372, 3.037, 20.18], [0.082, 4.409, 20.37]]}}], "notes_on_the_results": {"notes": ["the search could add or remove atoms at the chemical potentials given, as if from a reservoir, and the interface energy includes what that gained; had the two crystals been their only source, with pure elements left over, the same cells would give 2.06 J/m², or less if those elements reacted in turn"]}, "run_times": ["structure search with the learned potential PET-MAD (72 atoms): 398 s on 16 vCPUs (AMD EPYC).", "r²SCAN relaxation in our DFT code (72 atoms): 61 s on 16 vCPUs (AMD EPYC).", "r²SCAN single point in our DFT code (72 atoms): 135 s on 16 vCPUs (AMD EPYC)."]}